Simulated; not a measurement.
{"formula": "C4H14N2O10S2V", "space_group": "P-1", "property": "orbital make-up of the electronic states", "method": {"name": "r²SCAN+U+rVV10 (U = 1 eV on V), with Löwdin's projections of the states", "program": "our DFT code", "known_error": "In our tests on eleven compounds of Cr to Ni, VASP's U, which acts on other orbitals than our DFT code's, gave the d states 1 to 9 points more of the valence edge, in one made the lowest empty state another band's, and moved the d states' centre up by up to 0.4 eV and the anion's p down by up to 0.6 in the five where those were compared, while another choice of orbitals often changes a share by 10 to 60% of itself."}, "notes": ["Our DFT code projects the states on free atoms' orbitals, made orthogonal by Löwdin's method, and our own script averages over energy, so counts and shares are approximate.", "A shell's centre is the mean energy of the middle 80% of its filled states, over all its element's atoms, and its marks are the means around their 10% and 90% points. Its count includes its share of the bonds, so a formally empty shell has one too.", "Energies are from the valence-band top, and states are counted down to −12 eV. A shell may have gaps between its marks, so its centre is a mean and needn't be a level. Weight in a distant band can pull a mark far out, and the centre too.", "The U lowers the filled states of the shell that it acts on and raises the empty ones, so these figures depend on its size.", "The shares of the highest filled and the lowest empty state are means over any states that are degenerate with them. Those within 0.3 eV can differ, since a flatter band nearby can outweigh that state.", "The rest of the states lies in shells that aren't named, such as most elements' outer s, or in no orbital, as between the atoms. Most metals' empty p shells aren't projected on, so their neighbours' counts and shares take in part of that weight.", "The remaining notes are on the crystal's structure and ground state.", "r²SCAN+U+rVV10 can choose the wrong magnetic order, or give one to a crystal that really has none.", "A U can give moments to a compound with one d electron that really has none, as it does the metal SrVO₃, and VO₂, whose ions really pair."], "caution": "Some of these results are doubtful; see the notes after them.", "values": {"filled_shells": {"N 2p": {"electrons_per_atom": 3.4, "centre_eV": -7.83, "lower_mark_eV": -10.4, "upper_mark_eV": -4.2}, "H 1s": {"electrons_per_atom": 0.5, "centre_eV": -6.69, "lower_mark_eV": -10.3, "upper_mark_eV": -4.1}, "V 3d": {"electrons_per_atom": 3.0, "centre_eV": -3.14, "lower_mark_eV": -6.6, "upper_mark_eV": -0.1}, "C 2p": {"electrons_per_atom": 2.8, "centre_eV": -5.97, "lower_mark_eV": -9.1, "upper_mark_eV": -3.9}, "O 2p": {"electrons_per_atom": 4.9, "centre_eV": -4.14, "lower_mark_eV": -8.2, "upper_mark_eV": -1.7}, "S 3p": {"electrons_per_atom": 1.2, "centre_eV": -7.27, "lower_mark_eV": -8.3, "upper_mark_eV": -4.9}}, "shares_within_0.3_eV_of_the_valence_band_top_percent": {"V 3d": 70, "O 2p": 28, "the rest": 1}, "shares_within_0.3_eV_of_the_conduction_band_bottom_percent": {"V 3d": 68, "O 2p": 27, "H 1s": 1, "the rest": 3}, "shares_of_the_highest_filled_state_percent": {"V 3d": 70, "O 2p": 28, "the rest": 1}, "shares_of_the_lowest_empty_state_percent": {"V 3d": 67, "O 2p": 26, "H 1s": 1, "the rest": 5}, "other_spins_edge_below_the_valence_band_top_eV": 1.33, "other_spins_edge_above_the_conduction_band_bottom_eV": 0.72, "top_and_bottom_have_opposite_spins": false}, "structure": {"cell": {"a": 6.217, "b": 6.961, "c": 15.356, "alpha": 90.02, "beta": 91.25, "gamma": 115.89}, "sites": [["N", "2i", 0.0177, 0.1229, 0.0771], ["N", "2i", 0.1577, 0.5675, 0.5747], ["H", "2i", -0.0021, 0.7572, 0.3928], ["H", "2i", 0.0183, 0.2571, 0.1063], ["H", "2i", 0.0291, 0.0241, 0.1254], ["H", "2i", 0.0613, 0.601, 0.6211], ["H", "2i", 0.1558, 0.307, 0.5071], ["H", "2i", 0.2256, 0.8705, 0.0173], ["H", "2i", 0.2269, 0.303, 0.9748], ["H", "2i", 0.2805, 0.8749, 0.5222], ["H", "2i", 0.2457, 0.0521, 0.6977], ["H", "2i", 0.3197, 0.5922, 0.6035], ["H", "2i", 0.3232, 0.6844, 0.4564], ["H", "2i", 0.3567, 0.0341, 0.9254], ["H", "2i", 0.3892, 0.252, 0.0607], ["H", "2i", 0.5074, 0.0592, 0.6994], ["V", "2i", 0.4422, 0.5717, 0.2324], ["C", "2i", 0.034, 0.3375, 0.5487], ["C", "2i", 0.1994, 0.7109, 0.4985], ["C", "2i", 0.2139, 0.9867, 0.9722], ["C", "2i", 0.2275, 0.1823, 0.0198], ["O", "2i", 0.0051, 0.11, 0.3566], ["O", "2i", 0.0683, 0.7999, 0.1617], ["O", "2i", 0.1348, 0.5842, 0.8633], ["O", "2i", 0.1278, 0.5626, 0.2647], ["O", "2i", 0.2417, 0.4242, 0.7407], ["O", "2i", 0.2824, 0.2459, 0.2364], ["O", "2i", 0.3699, 0.0646, 0.3588], ["O", "2i", 0.3904, 0.4192, 0.3738], ["O", "2i", 0.4115, 0.1312, 0.7203], ["O", "2i", 0.4368, 0.5948, 0.1298], ["S", "2i", 0.045, 0.4104, 0.7996], ["S", "2i", 0.2574, 0.2024, 0.3325]], "relaxed_in": "r²SCAN+U+rVV10 (U = 1 eV on V)", "starting_structure": "a measured one from the Crystallography Open Database"}, "ground_state": {"method": "r²SCAN+U+rVV10", "program": "our DFT code", "energy_above_hull_meV_per_atom": 114, "magnetic_order": "ferromagnetic", "kind_of_order_is_decided_in_this_method": false}, "notes_on_the_results": {"notes": ["What a shell has below the lowest energy that is counted, as in the 2s bands of N, O and F, is left out, so its count can be short. That limit may run through a band here, so the marks and centres of N 2p and H 1s may depend on it.", "The remaining notes are on the crystal's structure and ground state.", "The magnetic order is undecided, since the lowest states are too close to rank with confidence.", "The gap depends on the order: in r²SCAN+U+rVV10 and on the same k-points, another state, with opposed spins and no net moment, has a gap that is 0.17 eV wider.", "The electrons with a U may settle in several states, and this is the lowest that a search found in this cell."]}, "run_times": {"this_property": ["Our DFT code, r²SCAN+U+rVV10 single point with density of states (66 atoms, 60 k-points, 360-point k-mesh for the density of states, spin-polarised): 7.9 min on 16 vCPUs (AMD EPYC)."]}}